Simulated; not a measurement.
{"formula": "Ba2Rh3O8", "space_group": "C2/m", "property": "band gap", "method": {"name": "HSE06, without phonons or spin–orbit coupling", "program": "dft", "known_error": "In our one test on a magnet of a 4d or 5d metal HSE06's gap was about 2 eV wider than the measured one, and in 44 magnetic insulators of 3d metals it missed by 0.7 eV on average."}, "notes": ["Whether the gap is direct is judged in the zone of the magnetic cell, which is twice as large as the crystal's primitive cell and folds its bands.", "An atomic sphere holds only a third to three quarters of a 4d or 5d ion's spin.", "The remaining notes are on the crystal's structure and ground state.", "r²SCAN can choose the wrong magnetic order, or give one to a crystal that really has none."], "caution": "Some of these results are doubtful; see the notes after them.", "values": {"band_gap_eV": 1.56, "gap_type": "indirect", "least_direct_gap_eV": 1.66, "sizes_of_the_largest_moments_within_atomic_spheres_μB": {"Rh": 0.51, "O": 0.17}}, "structure": {"cell": {"a": 12.076, "b": 6.296, "c": 5.367, "beta": 109.91}, "sites": [["Ba", "4i", 0.2809, 0, 0.8238], ["Rh", "2a", 0, 0, 0], ["Rh", "4h", 0, 0.2542, 0.5], ["O", "4i", 0.0893, 0, 0.4026], ["O", "4i", 0.4019, 0, 0.52], ["O", "8j", 0.0894, 0.2164, 0.8808]], "relaxed_in": "r²SCAN", "starting_structure": "a calculated one from the Alexandria database"}, "ground_state": {"method": "r²SCAN", "program": "dft", "energy_above_hull_meV_per_atom": 40, "band_gap_eV": 0.34, "magnetic_order": "antiferromagnetic"}, "notes_on_the_results": {"notes": ["HSE06 can hold up moments and open a false gap in a compound of a 4d or 5d metal that is really a metal, as many ruthenates and molybdates are.", "The remaining notes are on the crystal's structure and ground state.", "In its magnetic order, a distortion strains the crystal by up to 1.9% and shifts atoms by up to 0.09 Å, which is averaged out in the structure that is given.", "The ground state leaves out spin–orbit coupling, which is strong on Rh, and can change or remove the moments, and with them the order and any gap."]}, "run_times": {"this_property": ["HSE06 single point with band energies (26 atoms, 18 k-points, bands at 9 k-points, spin-polarised): 76 s on 16 vCPUs (AMD EPYC)."]}}